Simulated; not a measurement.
{"formula": "CaRhGa4", "space_group": "Cmcm", "property": "optical response and colour of a metal", "method": {"name": "r²SCAN", "program": "dft", "known_error": "In our tests on 21 metals, its reflectance near 633 nm missed the measured one by 4 percentage points in the median, but by 19 to 28 in copper, TiN and AuAl₂, and in an earlier test by 38 in VN."}, "notes": ["The spectrum is that of independent particles, without local fields or spin–orbit coupling. The free electrons' damping isn't calculated, but taken as 0.1 eV. The transitions between bands are smeared by 0.1 eV, and their lifetimes, which would smooth peaks and dips, are left out.", "A reflectance is a flat surface's at normal incidence, and the colour is that of its mirror reflection in daylight. They and ε are means over polarisations. The film is free-standing and has that mean ε, and the sunlight is AM1.5G. The sphere is far smaller than the wavelength, and a value for a range is a mean over photon energy.", "The lowest plasmon is taken as the first energy at which ε₁ rises through zero with an ε₂ under 2, or under 5 if that zero is sharp. The strongest peak of energy loss can lie far higher. Over 8 eV ε₁ often grazes zero, so the plasmon can be many eV wide, and another zero could have counted. Its energy hasn't been tested against measurement."], "values": {"unscreened_plasma_energy_of_free_electrons_eV": 4.97, "least_unscreened_plasma_energy_over_polarisations_eV": 4.2, "polarisation_of_plasmon_and_onset": "along a", "lowest_plasmon_eV": 14.01, "interband_onset_eV": null, "reflectance_percent": {"450 nm": 59, "550 nm": 65, "633 nm": 66, "650 nm": 66}, "permittivity_at_633_nm": {"ε1": -10, "ε2": 22}, "interband_ε2": {"0.5 eV": 115, "0.75 eV": 69, "1 eV": 46, "1.25 eV": 35, "1.5 eV": 27, "2 eV": 21, "3 eV": 12, "5 eV": 6.1}, "plasmonic_quality_−ε1/ε2_at_633_nm": 0.47, "colour_CIELAB": {"L*": 85, "a*": 0, "b*": 5, "C*": 5}, "sunlight_absorbed_by_an_opaque_piece_percent": 31, "daylight_through_a_10_nm_film_percent": 23, "width_of_hyperbolic_range_eV": 0.0, "absorption_of_a_small_sphere_in_water_um2_per_um3": {"400 to 700 nm": 16, "700 to 1350 nm": 3.9}, "mean_interband_ε2_from_800_to_2500_nm": 54}, "structure": {"cell": {"a": 4.18, "b": 15.68, "c": 6.621}, "sites": [["Ca", "4c", 0, 0.377, 0.25], ["Rh", "4c", 0, 0.7224, 0.25], ["Ga", "4a", 0, 0, 0], ["Ga", "4c", 0, 0.5663, 0.25], ["Ga", "8f", 0, 0.181, 0.0507]], "relaxed_in": "r²SCAN", "starting_structure": "a calculated one from the Alexandria database"}, "ground_state": {"method": "r²SCAN", "program": "dft", "energy_above_hull_meV_per_atom": 73, "magnetic_order": "none"}, "notes_on_the_results": {"notes": ["The free electrons' plasma energy is 4.97 eV (6.1 along a, 4.4 along b and 4.2 along c). The plasmon is given for light polarised along a, where the crystal conducts best. With the transitions between bands, the lowest plasmon lies at 14.01 eV, where that polarisation's ε₁ rises through zero and ε₂, with the free electrons' part, is 0.53.", "For light polarised along a, the ε₂ of the transitions between bands is already over 1 at 0.3 eV, the lowest energy that is looked at, so no onset is given. A clear window, in which it stays under 1 just above the plasmon, is looked for only where the plasmon lies under 5 eV.", "At 633 nm, by axis, ε is −15 + 16i along a, 0.43 + 24i along b and −16 + 25i along c. Depending on the polarisation, it reflects 72% along a, 56% along b and 71% along c, a contrast of 16 points.", "The absorption of a small sphere of it in water has no strong, clear peak between 0.5 and 5 eV, but rises to 87 μm² per μm³ by 5 eV. The sphere's plasmon needs ε₁ near −3.5 and a small ε₂.", "From 1.82 eV to 1.97 eV, ε₁ is negative for one polarisation and positive for another. But to count as hyperbolic it has to be larger in size than ε₂ in both, and no such range is 0.05 eV wide. Within that stretch it comes nearest at 1.88 eV, where ε is −16 + 17i along a, 1.2 + 21i along b and −15 + 27i along c.", "The remaining notes are on the crystal's structure and ground state.", "Another structure of this formula, one built by analogy with a form of CaRhIn₄, in space group Pmma, lies 35 meV per atom below the crystal."]}, "run_times": {"this_property": ["r²SCAN single point with independent-particle optics (12 atoms, 360 k-points, 180-point k-mesh for the optics, 166 bands, k·p interpolation between the k-points): 3.4 min on 4 vCPUs (Intel Xeon)."]}}